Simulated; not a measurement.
{"formula": "MnRh2Ga3", "space_group": "P4/mmm", "property": "magnetic moments under pressure", "method": {"name": "r²SCAN, from cells of slightly less and more volume with the shape and atoms relaxed, at 0 K", "program": "dft", "known_error": "In our tests of r²SCAN on three strongly magnetic metals, the net moment's fall with pressure was within 12% of the measured one in two of them, but three times too small in YFe₂, and in 29 crystals whose d ln m/d ln V was 1 or more, another meta-GGA found no magnetic order in half, and typically differed by a factor of two in the rest."}, "notes": ["The remaining notes are on the crystal's structure and ground state.", "r²SCAN can give a metal moments that are too large, or that the real one lacks, and can choose the wrong order."], "values": {"log_moment_slope_with_log_volume": 1.38, "hydrostatic_bulk_modulus_GPa": 151}, "structure": {"cell": {"a": 2.938, "c": 9.516}, "sites": [["Mn", "1a", 0, 0, 0], ["Rh", "2g", 0, 0, 0.3382], ["Ga", "1d", 0.5, 0.5, 0.5], ["Ga", "2h", 0.5, 0.5, 0.1731]], "relaxed_in": "r²SCAN", "starting_structure": "a calculated one from the Alexandria database"}, "ground_state": {"method": "r²SCAN", "program": "dft", "energy_above_hull_meV_per_atom": 50, "magnetic_order": "antiferromagnetic"}, "notes_on_the_results": {"notes": ["With 2% less and more volume (steps of 0.02 in ln V), and the shape and atoms relaxed, in the same magnetic order, the pressure changes by +3.20 and −2.83 GPa, which is a bulk modulus of 151 GPa. Each 1% of volume changes a by 0.30% and c by 0.40%.", "The integral of the spin density's size, which is 0.66 μB per atom, changes by −2.78% when squeezed and by +2.74% when stretched, so d ln m/d ln V is 1.38."]}, "run_times": {"this_property": ["r²SCAN relaxation in a fixed cell, 7 runs (12 atoms, 576 k-points, spin-polarised): from 10 s (2 steps) to 64 s (4 steps) on 16 vCPUs, summing to 3.0 min."]}}